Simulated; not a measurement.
{"formula": "CaPdAl", "space_group": "Pbcm", "property": "phonon-limited electrical resistivity", "method": {"name": "Harmonic phonons and their coupling to the electrons by linear response in r²SCAN, without spin–orbit coupling, and then the Boltzmann equation, whose result our own script scales to the converged plasma energy", "program": "dft", "known_error": "In our tests it gave 0.35 to 1.6 times the measured resistivities of 37 compounds, and typically 0.85 times."}, "notes": ["The mesh of phonons stands for a supercell 11 Å wide. The electrons' smearing of 0.4 eV, with which the phonons were calculated, can hide a weak charge-density wave. For the sums over the Fermi surface, the phonons and their coupling were interpolated onto a much denser mesh.", "The resistivity that is given without an axis is the inverse of the conductivity's mean over directions, the mean free path is a mean too, and the plasma energy a root mean square.", "The mean free path isn't scaled to the converged plasma energy, and its convergence with the mesh for the Fermi surface wasn't checked. With an eighth of the points on the mesh for the Fermi surface, the resistivity comes out within 1%, and the wire's differs by under 1%. The full mesh's density of states is within 3% of the converged one. The phonons' own mesh wasn't refined. At q = (0, 0, 0.5), q = (0, 0.5, 0), q = (0.5, 0, 0) and q = (0.5, 0.5, 0.5) in the reciprocal axes of the cell that is given, where a distortion would double the primitive cell, the phonons are merely interpolated, so an instability there could be missed.", "In our tests on 20 superconductors, λ in r²SCAN was typically 1.5 times the value inferred from experiment."], "caution": "Some of these results are doubtful; see the notes after them.", "structure": {"cell": {"a": 5.707, "b": 7.859, "c": 5.579}, "sites": [["Ca", "4d", 0.137, 0.0993, 0.25], ["Pd", "4d", 0.3729, 0.476, 0.25], ["Al", "4c", 0.6044, 0.25, 0]], "relaxed_in": "r²SCAN", "starting_structure": "a calculated one from the Materials Project"}, "values": {"resistivity_300K_microohm_cm": 19, "resistivity_by_axis_300K_microohm_cm": {"a": 48, "b": 11, "c": 22}, "resistivity_rise_300K_percent_per_K": 0.37, "resistivity_77K_microohm_cm": 2.9, "resistivity_of_8nm_wire_along_best_of_three_axes_300K_microohm_cm": 23, "current_weighted_mean_free_path_300K_nm": 12, "drude_lifetime_300K_fs": 18, "electronic_thermal_conductivity_by_wiedemann_franz_300K_W_per_m_K": 38, "plasma_energy_eV": 3.8, "plasma_energy_by_axis_eV": {"a": 2.4, "b": 5.0, "c": 3.6}, "root_mean_square_fermi_speed_1e6_m_per_s": 0.58, "states_of_both_spins_at_fermi_level_per_eV_per_atom": 0.34, "electron_phonon_coupling_lambda": 0.24, "transport_electron_phonon_coupling": 0.24, "phonon_energy_below_which_half_of_the_transport_coupling_lies_meV": 16, "phonon_energy_below_which_half_of_the_resistivity_at_77K_lies_meV": 13}, "ground_state": {"method": "r²SCAN", "program": "dft", "energy_above_hull_meV_per_atom": 0, "magnetic_order": "none"}, "notes_on_the_results": {"notes": ["The density of states is averaged over much less than 0.1 eV, and a mean over that range differs from it.", "In μΩ cm, the resistivity is 1207 times the transport coupling, λ_tr, over the square of the plasma energy in eV, times 0.95 for how fully 300 K excites the phonons, and times 1.02 for the rest: the current favours the states that scatter least, and the bands change within kT of the Fermi level. The rise with temperature and the value at 77 K are by Ziman's formula, which at 77 K lay 10 to 80% above the full Boltzmann equation in our tests.", "The wire is a square one along b, the best of three directions at right angles, whose walls scatter every electron diffusely. Wires in other directions may differ: in our two tests on cubic metals, they gave up to 7% more in NiAl, and about twice as much in ReO₃."]}, "run_times": {"this_property": ["r²SCAN single point, 2 runs (12 atoms): 7 s (36 k-points) and 11 s (350 k-points) on 4 vCPUs.", "r²SCAN relaxation (12 atoms, 150 k-points, 2 steps): 9 s on 16 vCPUs (Intel Xeon).", "r²SCAN DFPT electron–phonon coupling with its ground state, Boltzmann resistivity and Eliashberg equations (12 atoms, 108 k-points, 4-point q-mesh, 2,048-point fine k- and q-mesh): 33 min on 60 vCPUs (AMD EPYC).", "Together these used 33 vCPU-hours."]}}